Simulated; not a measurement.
{"formula": "BaCrPuN4", "space_group": "P-1", "property": "effective masses", "method": {"name": "r²SCAN without spin–orbit coupling or phonons, as the bare bands' conductivity masses, averaged over each edge's carriers at 300 K", "program": "The DFT code and BoltzTraP2 26.3.1"}, "notes": ["A carrier's mass is the harmonic mean over directions.", "The distance to the next band is the least at one k-point, among the states within 0.1 eV of the edge.", "A density-of-states mass is that of one band with both spins which would hold as many carriers.", "The moments are held in their order, which a real crystal may have lost at 300 K. Another order, even of nearly the same energy, can halve or double a heavy mass.", "Values are capped at 50 mₑ. A heavier mass is only rough, and the interpolation's noise can make it far too light.", "In reality an actinide's 5f bands are much changed by spin–orbit coupling and by correlation, which are left out, so the figures for any edge that is made of them are only a rough guide.", "Coordinates of k are in the reciprocal axes of the conventional cell.", "The remaining notes are on the crystal's structure and ground state.", "A partly filled 5f shell has several states in r²SCAN, and a calculation can end in one that is up to 0.1 eV per atom above the lowest, with another gap and another ranking of the magnetic orders. An order of the 5f electrons can distort a crystal far more here than it really does: in our tests it strained a cubic one by 3.5%.", "r²SCAN puts the filled 5f levels of plutonium too high and the empty ones too low, so the real gap may be much wider than r²SCAN's.", "r²SCAN can choose the wrong magnetic order, or give one to a crystal that really has none."], "caution": "Some of these results are doubtful; see the notes after them.", "values": {"electron_mass_mₑ": 9.0, "electron_masses_by_direction_mₑ": {"at 14° from [1−10]": 4.0, "at 13° from [110]": 14, "normal to the ab plane": "over 50"}, "electron_density_of_states_mass_mₑ": 6.1, "effective_density_of_conduction_states_at_300_K_per_cm3": 3.8e+20, "conduction_bottom_at": "zone-boundary point k = (0, 0.5, 0.5)", "distance_to_the_next_conduction_band_of_its_spin_eV": 0.06, "distance_to_the_conduction_bottom_of_the_other_spin_eV": 0.81, "hole_mass_mₑ": 4.7, "hole_masses_by_direction_mₑ": {"at 10° from the normal to the ac plane": 2.9, "at 19° from [10−1]": 6.1, "at 20° from a": 7.4}, "hole_density_of_states_mass_mₑ": 3.1, "effective_density_of_valence_states_at_300_K_per_cm3": 1.4e+20, "valence_top_at": "zone-boundary point k = (0.5, 0.5, 0)", "distance_to_the_next_valence_band_of_its_spin_eV": 0.02, "distance_to_the_valence_top_of_the_other_spin_eV": 0.51}, "structure": {"cell": {"a": 5.616, "b": 5.739, "c": 7.416, "alpha": 72.39, "beta": 89.1, "gamma": 85.44}, "sites": [["Ba", "2i", 0.2493, 0.2111, 0.0749], ["Cr", "2i", 0.2562, 0.7302, 0.6713], ["Pu", "2i", 0.269, 0.2724, 0.5505], ["N", "2i", 0.0181, 0.5503, 0.6869], ["N", "2i", 0.24, 0.9275, 0.8102], ["N", "2i", 0.2887, 0.922, 0.4505], ["N", "2i", 0.4975, 0.4766, 0.2903]], "relaxed_in": "r²SCAN", "starting_structure": "a calculated one from the Alexandria database"}, "ground_state": {"method": "r²SCAN", "program": "dft", "energy_above_hull_meV_per_atom": 37, "magnetic_order": "ferromagnetic", "kind_of_order_is_decided_in_this_method": false}, "notes_on_the_results": {"notes": ["Electrons, whose edge lies at the zone-boundary point k = (0, 0.5, 0.5): 3.95 mₑ at 14° from [1−10], 13.5 at 13° from [110] and 190 normal to the ab plane, with a harmonic mean of 9.02. Their density-of-states mass, that of one band with both spins which would hold as many carriers as all their valleys do, is 6.11 mₑ. At the edge's own wavevector, the next band of its spin lies 0.32 eV higher. Among the states within 0.1 eV of the edge, that vertical distance falls to about 0.06 eV. The other spin's edge lies about 0.81 eV higher.", "HSE06 puts the conduction bottom at zone-boundary point k = (0.5, 0, 0), so the electrons' masses may differ from these.", "The gap of these bands, 0.66 eV, is well under HSE06's, 1.84, so their edges may be other states than the real ones, or have other shapes.", "The remaining notes are on the crystal's structure and ground state.", "The crystal's relaxation began in space group P2_1/m with 14 atoms in the primitive cell, and didn't keep that symmetry.", "The ground state's moments on plutonium are the spins alone, without the orbital moments that spin–orbit coupling brings. The real moments on plutonium, and their order, may be quite different, or they may vanish.", "The magnetic order is undecided, since an order that lay near or below parallel spins in rougher runs has no final run on this structure."], "on_the_method": {"known_error": "We have no test on magnets or on bands as narrow as its electrons' and holes', whose masses depend strongly on the functional, and whose real carriers often hop as small polarons."}}, "run_times": {"this_property": ["r²SCAN single point with band energies, 4 runs (14 atoms, 196 k-points, spin-polarised): from 87 s to 3.8 min (both of those: bands at 320 k-points) on 16 vCPUs, summing to 11 min.", "BoltzTraP2, band interpolation and Boltzmann transport (14 atoms, 8 bands, 377 irreducible k-points): 5 s on 4 vCPUs (AMD EPYC).", "Together these used 2.8 vCPU-hours."]}}